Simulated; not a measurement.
{"property": "core-level binding energies and their shifts (XPS)", "surface": "Ru(0001), with a full layer of H in fcc hollows", "species": "SiMe3(NEt2) ((diethylamino)trimethylsilane), adsorbed whole. No atom of it is within bonding distance of the surface, and it has no ordinary hydrogen bond.", "structure_from": "r²SCAN+rVV10 in our DFT code relaxed it, after a search with a learned potential. It's the lowest structure found in which the adsorbate stays whole, but the search also met a lower product of a reaction. In that functional it lies at -0.74 eV from the clean slab and the free adsorbate.", "series": ["Core levels after adsorption of trimethylsilyl compounds, Me3SiX, on Ru(0001), with a full layer of H in fcc hollows, changing the group X", "Core levels after adsorption of SiMe3(NEt2) on Ru(0001), changing how the surface is ended"], "slab": "The slab was cut from the bulk crystal, with 4 atomic layers. The lowest 2 are held at the bulk's places. Here its cell has 64 Ru, 35 H, Si, 7 C and N in all, on 1.01 nm², which makes 0.99 of the added species per nm².", "definition": "A binding energy is the energy that takes one electron out of that atom's core shell, with the other electrons relaxed and the nuclei held, as in the main line of an X-ray photoelectron spectrum (XPS). It counts from the Fermi level. For a shift from a gas, the clean face's work function is added. A shift is this line less the other, so that a positive one is a higher binding energy. Its initial-state part is the change in the depth of the shell's Kohn–Sham level without a hole, and its final-state part is the rest, which is negative where the hole is better screened. Satellites, multiplets and vibrations are left out.", "method": "Plane-wave PAW DFT in VASP 6.6.1, in r²SCAN, RPBE and PBEsol, all on that one structure, with a cutoff of 450 eV, real-space projectors, Gaussian smearing of 0.15 eV, a shifted 3×3 mesh, and the Coulomb kernel cut off across the vacuum. The PAW files are Ru, H, Si_GW, C and N_GW. Each energy is the difference of two self-consistent total energies, with and without the hole (ΔSCF). The hole is spherical and has no spin, and the rest of the core is frozen. The runs have no spin. The electron goes to the Fermi level. Our own classical correction, for a charge and its mirror image with the calculated dipole, takes out the repulsion of the hole's periodic images. Charges are Bader's, from critic2, and count the hole's own. They're only a rough guide to a shift, since a hole makes its atom's basin swell, and the border between two atoms of one element moves easily. So a species' gain of Bader electrons overstates what the hole draws from the slab, most of all where its atom is bonded to the surface. A bond here is a distance within about 0.4 Å of the sum of two covalent radii.", "scale": "The calculation gives only differences, so each functional is made to match one measured line of each element, which no shift depends on: Si 2p3/2 at 107.1 eV in SiH4 gas (our estimate from the 107.3 eV that Ozaki et al., 2016 give for Si 2p, which we take for the doublet's centre); N 1s at 405.52 eV in NH3 gas (as given by Jana and Herbert, 2023); C 1s at 290.84 eV in CH4 gas (as given by Wang and Chong, 2025); Ru 3d5/2 at 280 eV from the Fermi level in ruthenium (as given by the X-Ray Data Booklet).", "known_errors": "Our lab check was on faces of metals, clean and with atoms or small molecules. r²SCAN missed 19 measured shifts of the substrate's own top atoms by 0.07 eV on average, or 20% of their mean size (RPBE by 0.06 eV and PBEsol by 0.06 eV), and by 0.1 at most, and had the right sign in 15 of the 15 of 0.2 eV or more. It missed 34 binding energies by 0.20 eV on average, or 0.05% (RPBE by 0.26 eV and PBEsol by 0.27 eV), and by 0.7 at most. In a change of those from one species or surface to another it missed by 0.29 eV, or 23% of the changes' mean size. That met our own marks. It had no case like this one, with such a species on this sort of substrate, so these values' errors may be larger. On the molecules by which we chose the PAW files, r²SCAN's shifts differed on average from those of all-electron PySCF, whose whole core relaxes, by 0.18 eV for Si (7%; 6 molecules; 0.11 eV in the final-state part alone), 0.04 eV for N (1%; 8 molecules; 0.02 eV in the final-state part alone), 0.05 eV for C (1%; 10 molecules; 0.03 eV in the final-state part alone) and 0.34 eV for Ru (5%; 3 molecules; 0.07 eV in the final-state part alone). In tests on Al, Cu or Ru, a line moved by 0.02 eV on average and 0.07 at most with the holes twice as far apart, at the same coverage (6 holes, in PBEsol); by 0.01 eV on average and 0.02 at most with a finer k-mesh (6 holes, in PBEsol); by 0.04 eV on average and 0.14 at most with a cutoff of 600 eV and exact projectors (6 holes, in r²SCAN). At the top of a tall species the holes' distance moved one by 0.11 eV. No thicker slab of a metal was tested. No shift of a surface species from a free molecule was checked against measurements, and such a one also has the error of the face's vacuum level. The lines are for this coverage, and include the field of the species in the other cells. In three PBEsol tests outside metals, a quarter of the coverage moved a line by 0.14 to 0.37 eV, or 14 to 27% of the species' change to the vacuum level. A line also depends on its structure: bonds 0.02 Å shorter moved one molecule's Hf 4f by 0.22 eV.", "substrate": {"about": "Its own lines are of a hole in a supercell of 96 atoms of the bulk crystal, at the slab's calculated lattice. The scales' crystals have lattices of their own, so even a pure metal's line can differ a little from the one that sets its scale.", "binding_energy_eV": {"Ru 3d5/2": {"r²SCAN": 279.99, "RPBE": 280.0, "PBEsol": 279.99}}, "clean_face's_work_function_eV": {"r²SCAN": 5.0, "RPBE": 4.84, "PBEsol": 5.03}, "work_function_with_the_species_in_r²SCAN_eV": 4.62}, "lines": [{"line": "Si 2p3/2", "atom": "Si1", "which_is": "Si in SiMe3(NEt2) (which has no bond to the surface), bonded to N and 3 C", "atoms_like_it_with_itself": 1, "bond_lengths_ang": {"N": [1.74], "C": [1.87, 1.87, 1.87]}, "height_over_the_clean_face's_outermost_heavy_atom_ang": 4.9, "doubt": "With a hole in every cell the work function is under 2 eV, so the species probably draws too many electrons. In one such test, putting the holes twice as far apart cut those by 30%, and the line by 0.11 eV.", "binding_energy_eV": {"r²SCAN": 100.1, "RPBE": 100.17, "PBEsol": 100.11}, "shifts": [{"from": "free SiMe3(NEt2)'s Si bonded to N and 3 C", "eV": {"r²SCAN": -0.66, "RPBE": -0.67, "PBEsol": -0.62}, "initial-state_part_in_r²SCAN_eV": 0.55, "final-state_part_in_r²SCAN_eV": -1.21}], "in_r²SCAN": {"bader_charge_without_and_with_the_hole_e": [2.87, 2.2], "species'_gain_of_bader_electrons_with_the_hole": 0.23, "correction_for_the_hole's_images_already_included_eV": -0.46}}, {"line": "N 1s", "atom": "N2", "which_is": "N in SiMe3(NEt2) (which has no bond to the surface), bonded to 2 C and Si", "atoms_like_it_with_itself": 1, "bond_lengths_ang": {"C": [1.44, 1.46], "Si": [1.74]}, "height_over_the_clean_face's_outermost_heavy_atom_ang": 4.6, "doubt": "With a hole in every cell the work function is under 2 eV, so the species probably draws too many electrons. In one such test, putting the holes twice as far apart cut those by 30%, and the line by 0.11 eV.", "binding_energy_eV": {"r²SCAN": 397.6, "RPBE": 397.68, "PBEsol": 397.76}, "shifts": [{"from": "free SiMe3(NEt2)'s N bonded to 2 C and Si", "eV": {"r²SCAN": -0.78, "RPBE": -0.81, "PBEsol": -0.75}, "initial-state_part_in_r²SCAN_eV": 0.78, "final-state_part_in_r²SCAN_eV": -1.56}], "in_r²SCAN": {"bader_charge_without_and_with_the_hole_e": [-1.53, -1.34], "species'_gain_of_bader_electrons_with_the_hole": 0.23, "correction_for_the_hole's_images_already_included_eV": -0.37}}, {"line": "C 1s", "atom": "C3", "which_is": "C in SiMe3(NEt2) (which has no bond to the surface), bonded to 2 H, N and C", "atoms_like_it_with_itself": 2, "bond_lengths_ang": {"H": [1.09, 1.11], "N": [1.44], "C": [1.52]}, "height_over_the_clean_face's_outermost_heavy_atom_ang": 3.7, "binding_energy_eV": {"r²SCAN": 284.8, "RPBE": 284.85, "PBEsol": 284.81}, "shifts": [{"from": "free SiMe3(NEt2)'s C bonded to 2 H, N and C", "eV": {"r²SCAN": -1.32, "RPBE": -1.35, "PBEsol": -1.3}, "initial-state_part_in_r²SCAN_eV": 0.47, "final-state_part_in_r²SCAN_eV": -1.79}], "in_r²SCAN": {"bader_charge_without_and_with_the_hole_e": [0.4, -0.73], "species'_gain_of_bader_electrons_with_the_hole": 0.26, "range_of_the_like_atoms'_initial-state_shifts_from_this_one_eV": [0.0, 0.06], "correction_for_the_hole's_images_already_included_eV": -0.2}}, {"line": "C 1s", "atom": "C4", "which_is": "C in SiMe3(NEt2) (which has no bond to the surface), bonded to 3 H and Si", "atoms_like_it_with_itself": 3, "bond_lengths_ang": {"H": [1.09, 1.09, 1.09], "Si": [1.87]}, "height_over_the_clean_face's_outermost_heavy_atom_ang": 6.7, "doubt": "With a hole in every cell the work function is under 2 eV, so the species probably draws too many electrons. In one such test, putting the holes twice as far apart cut those by 30%, and the line by 0.11 eV. The hole draws much of an electron from the slab, although its species has no bond to the surface. That state may be weak in a spectrum, whose main line would then lie higher.", "binding_energy_eV": {"r²SCAN": 284.45, "RPBE": 284.46, "PBEsol": 284.46}, "shifts": [{"from": "free SiMe3(NEt2)'s C bonded to 3 H and Si", "eV": {"r²SCAN": -0.12, "RPBE": -0.24, "PBEsol": -0.15}, "initial-state_part_in_r²SCAN_eV": 0.44, "final-state_part_in_r²SCAN_eV": -0.56}], "in_r²SCAN": {"bader_charge_without_and_with_the_hole_e": [-0.74, -1.42], "species'_gain_of_bader_electrons_with_the_hole": 0.47, "range_of_the_like_atoms'_initial-state_shifts_from_this_one_eV": [-0.05, 0.06], "correction_for_the_hole's_images_already_included_eV": -0.36}}, {"line": "C 1s", "atom": "C5", "which_is": "C in SiMe3(NEt2) (which has no bond to the surface), bonded to 3 H and C", "atoms_like_it_with_itself": 2, "bond_lengths_ang": {"H": [1.09, 1.09, 1.09], "C": [1.53]}, "height_over_the_clean_face's_outermost_heavy_atom_ang": 3.9, "binding_energy_eV": {"r²SCAN": 284.14, "RPBE": 284.22, "PBEsol": 284.15}, "shifts": [{"from": "free SiMe3(NEt2)'s C bonded to 3 H and C", "eV": {"r²SCAN": -1.08, "RPBE": -1.12, "PBEsol": -1.07}, "initial-state_part_in_r²SCAN_eV": 0.47, "final-state_part_in_r²SCAN_eV": -1.55}], "in_r²SCAN": {"bader_charge_without_and_with_the_hole_e": [-0.01, -1.1], "species'_gain_of_bader_electrons_with_the_hole": 0.23, "correction_for_the_hole's_images_already_included_eV": -0.23}}], "agreement_of_the_functionals": {"shifts_whose_sign_they_agree_on": 5, "shifts_whose_sign_they_disagree_on": 0, "their_mean_span": "0.07 eV, or 9% of the shifts' mean size"}, "structure": {"about": "In Å, with z along the outward normal. The atoms with lines are numbered, and the rest of the species and the slab's nearest atoms follow.", "cell_ang": [[10.788, 0.0, 0.0], [-5.394, 9.343, 0.0], [0.0, 0.0, 24.0]], "atoms": ["Si1 0.00 0.00 0.00", "N2 0.87 -1.48 -0.30", "C3 0.45 -2.50 -1.23", "C4 -0.12 0.26 1.85", "C5 3.28 -1.46 -0.97", "H 0.85 0.32 2.33", "H -0.68 -0.55 2.32", "H -0.65 1.20 2.07", "C 0.90 1.47 -0.74", "H 1.90 1.58 -0.33", "H 0.99 1.37 -1.82", "H 0.36 2.40 -0.54", "C -1.72 -0.12 -0.72", "H -1.71 -0.20 -1.81", "H -2.27 0.78 -0.47", "H -2.27 -0.97 -0.32", "C 2.25 -1.56 0.15", "C 0.66 -3.93 -0.75", "H 4.29 -1.46 -0.57", "H 3.20 -2.29 -1.67", "H 3.14 -0.54 -1.54", "H 2.41 -2.49 0.71", "H 2.42 -0.75 0.87", "H -0.61 -2.35 -1.46", "H 0.96 -2.39 -2.21", "H 1.72 -4.18 -0.66", "H 0.19 -4.09 0.22", "H 0.23 -4.63 -1.48", "H 1.06 -1.04 -3.87", "H -1.63 -1.10 -3.88", "H -0.32 -3.44 -3.88", "H -0.31 1.24 -3.87", "H 2.42 -3.44 -3.87", "H 3.75 -1.09 -3.88", "H 2.41 1.25 -3.87", "Ru 1.05 -2.64 -4.89", "H 1.06 -5.76 -3.87", "H -2.99 1.25 -3.87", "H 1.06 3.58 -3.86", "H 5.11 -3.42 -3.86", "Ru 1.05 2.03 -4.90", "H -1.64 -5.76 -3.86", "Ru 3.75 -2.65 -4.90", "Ru -2.99 -0.31 -4.90", "Ru -0.29 -0.31 -4.91", "Ru 2.40 -0.31 -4.90", "H -4.34 -1.09 -3.86", "Ru -0.30 -4.98 -4.90", "H -5.69 1.25 -3.86", "H -2.99 -3.42 -3.86"]}, "run_times": ["the ground state of a slab in VASP, in PBEsol and then RPBE and then r²SCAN (108 atoms): 2,547 s on 16 vCPUs (Intel Xeon).", "a core hole of a slab in VASP, in PBEsol and then RPBE and then r²SCAN, 5 runs (108 atoms): 1,504 to 2,498 s each on 16 vCPUs (AMD EPYC, Intel Xeon)."]}